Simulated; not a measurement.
{"formula": "Ti2AlN", "space_group": "P6_3/mmc", "property": "dilute substitutional solute", "of": {"solute": "Si"}, "method": {"name": "r²SCAN supercell, relaxed in a fixed cell and corrected for its strain", "program": "dft", "known_error": "In pure non-magnetic metals, plain r²SCAN missed 22 measured heats of solution by 0.13 eV on average and up to 0.5, 32 changes of volume by 0.6 Å³ and up to 3.8, with transition metals' the worst, and 18 bindings with a vacancy by 0.07 eV and up to 0.2, and all three heats at saturation were 0.3 to 0.7 eV too high; no compound was checked."}, "notes": ["One atom of Si took the place of one of Al or N or Ti in a supercell of 96 atoms that repeats every 10.3 Å, and the atoms were relaxed in the fixed cell. Each of three unlike sites was calculated.", "No site between the atoms was calculated. Each relaxation kept its starting symmetry, so a lower form with less would have been missed. Zero-point motion and the entropy of vibrations are left out."], "values": {"replaces": "Al", "heat_of_solution_from_its_element_eV": -0.88, "chemical_potential_of_the_replaced_atom_for_that_heat_from_its_element_eV": -0.78, "heat_of_solution_at_saturation_eV": 0.4, "change_of_volume_Å3_per_solute_atom": -3.9}, "structure": {"cell": {"a": 2.976, "c": 13.622}, "sites": [["Ti", "4f", "1/3", "2/3", 0.5856], ["Al", "2c", "1/3", "2/3", 0.25], ["N", "2a", 0, 0, 0]], "relaxed_in": "r²SCAN", "starting_structure": "a calculated one from the Materials Project"}, "ground_state": {"method": "r²SCAN", "program": "dft", "energy_above_hull_meV_per_atom": 0, "magnetic_order": "none"}, "notes_on_the_results": {"notes": ["Its heat of solution on Al is −0.88 eV, counted from Si (space group Fd-3m), so dissolving it gives off heat. That is for the growth of the host that favours the solute most, with a chemical potential, counted from the element at 0 K, of −0.78 eV for Al, in equilibrium with solid Ti₂N from the Materials Project. It would be 1.92 eV on N and 2.99 eV on Ti, in the growth that favours each. So those differences aren't site preferences. In a growth in which the host is poorest in Al, the Si prefers the site of Al to that of N by 3.20 eV. In a growth in which the host is poorest in N, the Si prefers the site of Al to that of N by 2.63 eV. In a growth in which the host is poorest in Ti, the Si prefers the site of Al to that of N by 3.20 eV. At saturation the heat on Al is 0.40 eV, with chemical potentials, counted from the elements at 0 K, of −0.79 eV for Si and −0.29 eV for Al, in equilibrium with solid AlTi₄N₃ from the Materials Project, solid TiAl₃ and solid Ti₅Si₃N (structure by analogy). That heat depends on how stable solid Ti₅Si₃N really is, for which only a predicted structure was used. The higher that is, the less dissolves.", "Relaxing moves the nearest atoms: 6 Ti by 0.04 Å inwards on average; 6 Al by 0.02 Å outwards on average. By the cell's stress and the host's bulk modulus, each atom of Si would shrink the crystal by 3.9 Å³, or 30% of a mean atom's volume. No moment was put on the solute."]}, "run_times": {"this_property": ["Choice of a supercell: 2 s on 16 vCPUs (Intel Xeon).", "r²SCAN single point, 3 runs (8 atoms, 2,160 k-points): 15 to 16 s each on 4 vCPUs, summing to 46 s.", "r²SCAN single point, 6 runs (96 atoms): from 56 s (18 k-points, spin-polarised) to 3.4 min (180 k-points) on 16 vCPUs (AMD EPYC), summing to 12 min.", "r²SCAN relaxation in a fixed cell, 6 runs (96 atoms, 18 k-points): from 47 s (4 steps) to 1.7 min (6 steps) on 16 vCPUs (AMD EPYC), summing to 7.0 min.", "Together these used 5.0 vCPU-hours.", "Its runs, timed or not, include those on the perfect crystal, but not any shared ones behind its elements' energies and its competing phases."]}}